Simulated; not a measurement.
{"formula": "Sr2Ag4Zn3Ga", "space_group": "P-4m2", "property": "electric field gradients and quadrupole couplings", "method": {"name": "r²SCAN", "program": "dft", "known_error": "In our tests on 74 crystals, 83 quadrupole couplings of various elements lay typically 10% from the measured ones, and within 25% four times in five, though small ones can be far off."}, "notes": ["The gradients are for atoms at rest. Vzz is the tensor's principal value of largest size. A coupling is the size of eQVzz/h, for the isotope's tabulated quadrupole moment Q (Stone, IAEA, INDC(NDS)-0833, 2021). A site's number counts its element's sites in the structure's order."], "structure": {"cell": {"a": 4.594, "c": 10.309}, "sites": [["Sr", "2g", 0, 0.5, 0.2505], ["Ag", "1a", 0, 0, 0], ["Ag", "1b", 0.5, 0.5, 0], ["Ag", "2g", 0, 0.5, 0.6263], ["Zn", "1c", 0.5, 0.5, 0.5], ["Zn", "2g", 0, 0.5, 0.8768], ["Ga", "1d", 0, 0, 0.5]], "relaxed_in": "r²SCAN", "starting_structure": "a calculated one from the Alexandria database"}, "values": {"sites": {"Sr": {"Vzz_1e21_V_per_m2": 0.83, "asymmetry": 0.42, "isotope": "87Sr", "quadrupole_coupling_size_MHz": 6.11, "highest_NQR_line_MHz": 1.0}, "Ag1": {"Vzz_1e21_V_per_m2": 6.99, "asymmetry": 0.0}, "Ag2": {"Vzz_1e21_V_per_m2": 6.11, "asymmetry": 0.0}, "Ag3": {"Vzz_1e21_V_per_m2": 3.42, "asymmetry": 0.44}, "Zn1": {"Vzz_1e21_V_per_m2": 2.0, "asymmetry": 0.0, "isotope": "67Zn", "quadrupole_coupling_size_MHz": 5.9, "highest_NQR_line_MHz": 1.77}, "Zn2": {"Vzz_1e21_V_per_m2": -1.81, "asymmetry": 0.16, "isotope": "67Zn", "quadrupole_coupling_size_MHz": 5.33, "highest_NQR_line_MHz": 1.59}, "Ga": {"Vzz_1e21_V_per_m2": -1.9, "asymmetry": 0.0, "Vzz_axis": "along c", "isotope": "69Ga", "quadrupole_coupling_size_MHz": 7.87, "highest_NQR_line_MHz": 3.93}}}, "ground_state": {"method": "r²SCAN", "program": "dft", "energy_above_hull_meV_per_atom": 59, "magnetic_order": "none"}, "notes_on_the_results": {"notes": ["By Löwdin's projections, Ga's p orbital along the axis of Vzz holds 0.94 electrons, and the two across it 0.94 each on average. These counts move charge from anions to cations, so they compare only between sites with like neighbours, and to about 0.03 electron. In our tests an imbalance of under 0.2 electron followed the gradient poorly.", "At Sr, Ag1, Ag2, Ag3, Zn1 and Zn2, a coarser mesh of k-points may change the gradient by up to a quarter, or by 0.04 × 10²¹ V/m² where it is small."]}, "run_times": {"this_property": ["r²SCAN single point with electric field gradients, 2 runs (10 atoms): 24 s (968 k-points) and 35 s (1,800 k-points) on 16 vCPUs (AMD EPYC).", "r²SCAN single point (10 atoms, 384 k-points): 30 s on 4 vCPUs (AMD EPYC).", "Together these used 18 vCPU-minutes."]}}